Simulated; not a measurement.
{"formula": "CH5ClNO3PZn", "space_group": "P2_1/c", "property": "lattice thermal conductivity", "of": {"temperature_K": 600}, "method": {"name": "the phonons' Boltzmann equation with three-phonon, four-phonon and isotope scattering, and wave-like tunnelling between branches, on forces from r²SCAN+rVV10", "program": "The DFT code, phono3py 4.13 and FourPhonon 1.3, with our own scripts for the force constants", "known_error": "In our tests near 300 K, some in PBEsol, crystals that were too anharmonic for this method or had imaginary modes came out at 0.3 to 4 times the measured value."}, "notes": ["Wavevectors q are in the reciprocal axes of the conventional cell.", "The remaining notes are on the crystal's structure and ground state.", "The gap in r²SCAN+rVV10 is typically 20 to 30% too narrow, by our tests."], "caution": "Some of these results are doubtful; see the notes after them.", "values": {"conductivity_W_per_m_K": null}, "structure": {"cell": {"a": 4.686, "b": 15.547, "c": 8.074, "beta": 107.23}, "sites": [["N", "4e", 0.2089, 0.1039, 0.1727], ["H", "4e", 0.0816, 0.527, 0.2366], ["H", "4e", 0.0421, 0.1326, 0.0767], ["H", "4e", 0.2762, 0.0408, 0.4115], ["H", "4e", 0.2856, 0.0518, 0.1195], ["H", "4e", 0.3854, 0.1471, 0.2116], ["Zn", "4e", 0.4166, 0.6807, 0.8296], ["C", "4e", 0.0955, 0.0738, 0.3163], ["P", "4e", 0.0487, 0.6629, 0.0864], ["O", "4e", 0.2078, 0.6202, 0.9689], ["O", "4e", 0.2097, 0.2212, 0.5068], ["O", "4e", 0.2688, 0.7077, 0.241], ["Cl", "4e", 0.4469, 0.5869, 0.625]], "relaxed_in": "r²SCAN+rVV10", "starting_structure": "a measured one from the Crystallography Open Database"}, "ground_state": {"method": "r²SCAN+rVV10", "program": "dft", "energy_above_hull_meV_per_atom": 61, "magnetic_order": "none"}, "notes_on_the_results": {"notes": ["The conductivity isn't settled, since the calculation gives its phonons a mean width of 44.0% of their frequencies, counting none as over 100%, which is too wide for the method, whose limit is 8%. That width may be the method's error, since the crystal has stiff bonds, with phonons up to 3390 cm⁻¹, and where such bonds swing, as in a molecular ion, this method can overstate four-phonon scattering. Without four-phonon scattering, whose calculated rates are unsure once they are so high, the mean width would be 6.2%. The fitted force constants give no imaginary phonon.", "Much of the heat would pass by tunnelling between modes, which this method overestimates in a crystal of weakly bound layers, chains or molecules. The solution itself came to 1.86 W/(m K), as a mean over directions. That and the figures below may be far off, and count as no values. In our tests, crystals that were too anharmonic mostly came out at 0.4 to 0.9 times their measured conductivities, but CuI at 4 times. The force constants were fitted to the forces in 70 randomly displaced supercells, with Born charges found by perturbation theory with r²SCAN.", "By direction, the solution came to 1.93 W/(m K) along a, 1.86 along b and 1.45 along c, and its principal values are 1.24, 1.86 and 2.48. The lowest lies 24° from c. The lowest isn't settled, since much of it is tunnelling between modes, which this method overestimates across weakly bound layers or chains.", "The heat capacity is 2.63 MJ/(m³ K). In displacements as large as classical thermal motion's, the cubic forces are 21% of the harmonic ones. The strongest bonds set that figure, which says little of a loosely held atom. Over all the modes, most of which carry little heat, the phonons' widths are on average 44.0% of their frequencies, and would be 6.2% without four-phonon scattering. Four-phonon collisions make 73% of the scattering of those that carry the heat.", "Half of the heat is carried by phonons below 41 cm⁻¹, and nine tenths below 112, in a spectrum that reaches 3390 and whose widest gap runs from 1665 to 3062. Half is carried by free paths of over 1.3 nm, in modes that hold 0.68% of the heat capacity. Half is carried by phonons that are faster than 1.9 km/s, and half by those that live longer than 0.65 ps. These medians follow whichever modes still carry the heat, so more scattering can raise them.", "By frequency, in steps of 50 cm⁻¹ from zero, the shares of the heat are 61, 28, 4, 1, 0, 1 and 0%, with 5% above 350. By branch, counted from the lowest at each wavevector, the first 6 carry 25, 27, 11, 6, 7 and 2%, and the other 150 together 22%.", "These are the 8 modes with the largest shares of the heat on this mesh of 63 wavevectors, each with its number of equivalent wavevectors, its frequency, speed and lifetime, and their joint share: branch 2 at q = (0, 1/3, 0), ×2, 15 cm⁻¹, 2.1 km/s, 12 ps, 11.2%; branch 1 at q = (1/7, 1/3, −1/3), ×4, 33 cm⁻¹, 1.9 km/s, 2.1 ps, 6.0%; branch 1 at q = (0, 1/3, 0), ×2, 14 cm⁻¹, 1.9 km/s, 6.6 ps, 5.3%; branch 2 at q = (1/7, 0, 0), ×2, 29 cm⁻¹, 3.5 km/s, 1.1 ps, 4.7%; branch 1 at q = (1/7, 1/3, 0), ×4, 29 cm⁻¹, 2.2 km/s, 1.1 ps, 3.2%; branch 5 at q = (0, 1/3, 0), ×2, 35 cm⁻¹, 2.4 km/s, 2.3 ps, 2.9%; branch 3 at q = (1/7, 1/3, −1/3), ×4, 42 cm⁻¹, 1.5 km/s, 1.4 ps, 2.5%; branch 5 at q = (1/7, 1/3, 0), ×4, 56 cm⁻¹, 3.3 km/s, 0.34 ps, 2.3%. The modes nearest Γ also stand for the longer waves that the mesh misses, so their shares, and those of the lowest frequencies, depend on the mesh. The four-phonon rates are sampled at random, so the lifetime and share of a mode that is scattered mostly that way can be far off.", "It would be 26% higher without four-phonon scattering, the same with one isotope of each element, and the same by relaxation times, which treat every collision as resisting the flow. Tunnelling between modes gives 94% of it, or 1.7 W/(m K), which is left out of the shares of the heat above. In grains of 100 nm, whose walls scatter every phonon, it is 1.85 W/(m K), or 99% as much. That includes 1.7 W/(m K) of tunnelling, which was calculated again with the walls' scattering added to the modes' widths. Of the heat in those grains, tunnelling aside, half is carried below 42 cm⁻¹ and nine tenths below 116, and the lowest three branches carry 62%. Tunnelling isn't calculated again for the mean values without four-phonon scattering and with one isotope of each element, but is held at 1.7 W/(m K).", "By the fitted force constants, the lowest optical mode at Γ is 32 cm⁻¹, with 37% of its kinetic energy on Zn, 26% on O and 16% on P; and the lowest mode of the waves that double the cell, at q = (0, 1/2, 0), is 21 cm⁻¹, with 33% of its kinetic energy on Zn, 24% on O, 15% on P and 15% on Cl. Under 40 cm⁻¹ the fit can be off by tens of cm⁻¹, and can hide a weak instability. A mode can be low because its atoms are heavy, so these shares needn't show which atom is held most loosely.", "At 600 K its phonons are strongly damped. Heat then also shifts their frequencies, which is left out, and can change the value by a third or more. The widths and the four-phonon share may be too high, and the conductivity too low, since the crystal has stiff bonds, with phonons up to 3390 cm⁻¹, and where such bonds swing, as in a molecular ion, this method can overstate four-phonon scattering. Hydrogen's zero-point motion is large, and its effect on the force constants is left out. In our test, r²SCAN gave LiH 1.5 times its measured conductivity, and NaH 3 times a pressed pellet's.", "A separate calculation of its harmonic spectrum, by frozen waves, found no imaginary mode at its own wavevectors."]}, "run_times": {"this_property": ["Drawing of randomly displaced supercells: 9 s on 4 vCPUs (Intel Xeon).", "r²SCAN+rVV10 single point, 74 runs: from 13 s (156 atoms, 2 k-points) to 57 s (260 atoms, 2 k-points) on 16 vCPUs (Intel Xeon), summing to 33 min.", "r²SCAN DFPT permittivity and Born charges with their ground state (52 atoms, 20 k-points, further k-points of its own for the field's response): 40 s on 16 vCPUs (Intel Xeon).", "phono3py and FourPhonon, phonon Boltzmann transport with three-phonon scattering and randomly sampled four-phonon processes, after a fit of force constants to given forces (52 atoms, 63 three-phonon q-points): 24 min on 16 vCPUs (AMD EPYC).", "Together these used 16 vCPU-hours."]}}